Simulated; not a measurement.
{"formula": "YZrAs", "space_group": "P4/nmm", "property": "plasma frequency and Fermi velocity", "method": {"name": "r²SCAN", "program": "The DFT code and BoltzTraP2 26.3.1", "known_error": "In our tests on 28 metals, its plasma frequencies missed the measured ones by 13% in the median and were mostly too high, most of all in the magnets Fe and FeSn, at 1.7 and 2.6 times the measured."}, "notes": ["BoltzTraP2 interpolated the bands from 354 irreducible k-points. The sums over the Fermi surface are at 300 K, without spin–orbit coupling. The plasma frequency is Drude's, unscreened. All electrons are taken to have one mean free path λ, which isn't calculated. Correlations that make electrons heavier are left out.", "These are the figures of the magnetic order that is given, and can change much with that order.", "The remaining notes are on the crystal's structure and ground state.", "r²SCAN can give a metal moments that are too large, or that the real one lacks, and can choose the wrong order."], "values": {"plasma_frequency_eV": 3.53, "rms_fermi_velocity_1e5_m_per_s": 4.53, "resistivity_times_mean_free_path_1e-16_ohm_m2": 19.5, "lowest_plasma_frequency_eV": 2.19, "highest_plasma_frequency_eV": 4.04, "resistivity_times_mean_free_path_along_best_axis_1e-16_ohm_m2": 15.3, "resistivity_times_mean_free_path_along_worst_axis_1e-16_ohm_m2": 43.0, "spin_polarisation_of_current_percent": 27}, "structure": {"origin_choice": 2, "cell": {"a": 4.112, "c": 7.961}, "sites": [["Y", "2c", 0.25, 0.25, 0.3586], ["Zr", "2a", 0.75, 0.25, 0], ["As", "2c", 0.25, 0.25, 0.7431]], "relaxed_in": "r²SCAN", "starting_structure": "a calculated one from the Alexandria database"}, "ground_state": {"method": "r²SCAN", "program": "dft", "energy_above_hull_meV_per_atom": 73, "magnetic_order": "ferromagnetic"}, "notes_on_the_results": {"notes": ["The plasma frequency is 4.04 eV in the ab plane and 2.19 along c, with a root mean square of 3.53.", "The resistivity times λ is 15.3 × 10⁻¹⁶ Ω m² in the ab plane and 43.0 along c, with a harmonic mean of 19.5.", "The mean plasma frequency is 2.82 eV for the majority spin and 2.13 eV for the minority spin, which add in squares. In these sums the two spins have 0.21 and 0.31 states per eV and atom, with root-mean-square velocities of 5.73 and 3.53 × 10⁵ m/s. With one relaxation time, the current's spin polarisation is 27%, in favour of the majority spin."]}, "run_times": {"this_property": ["r²SCAN single point with band energies (6 atoms, 648 k-points, bands at 65 k-points, spin-polarised): 32 s on 4 vCPUs (Intel Xeon).", "r²SCAN single point with band energies, 4 runs (6 atoms, 648 k-points, spin-polarised): from 10 s to 27 s (both of those: bands at 320 k-points) on 16 vCPUs, summing to 64 s.", "BoltzTraP2, band interpolation and Boltzmann transport, 3 runs (6 atoms, 8 bands): from 5 s (65 irreducible k-points) to 7 s (354 irreducible k-points) on 4 vCPUs (AMD EPYC), summing to 18 s.", "Together these used 20 vCPU-minutes."]}}